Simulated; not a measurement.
{"formula": "Cr2TiO8", "space_group": "C2/c", "property": "electronic permittivity and Born charges", "method": {"name": "HSE06 perturbation theory, with the ions held, on the structure from r²SCAN+rVV10", "program": "dft", "known_error": "In our tests of HSE06 on 19 crystals without moments, the electronic permittivity was typically 2% from the measured one, and at worst 35% too low."}, "notes": ["The indices and the reflectance, at normal incidence, hold well below the gap and above the vibrations, and the polarisability is by Clausius and Mossotti's relation. A single permittivity is a mean over directions, and the single index and the reflectance follow from the mean electronic permittivity. The principal indices are listed lowest first, and the birefringence is their spread.", "Tensors have x along a and y in the plane of a and b, and a Born tensor is that of the atom at its site's listed position, with a row for each direction of the field. An element's sites are numbered in the structure's order.", "The structure's stability wasn't tested in HSE06.", "The remaining notes are on the crystal's structure and ground state.", "In a chromate or an alkali metal's vanadate, the gap in r²SCAN+rVV10 can be too wide, as four were by 15 to 23% in our tests."], "structure": {"cell": {"a": 13.243, "b": 6.523, "c": 9.57, "beta": 133.04}, "sites": [["Cr", "8f", 0.0881, 0.2486, 0.0346], ["Ti", "4e", 0, 1.02, 0.25], ["O", "8f", 0.0647, 0.2306, 0.6801], ["O", "8f", 0.0809, 0.2025, 0.2037], ["O", "8f", 0.1614, 0.056, 1.0136], ["O", "8f", 0.1547, 0.4627, 0.067]], "relaxed_in": "r²SCAN+rVV10", "starting_structure": "a calculated one from the Alexandria database"}, "values": {"electronic_permittivity": 3.71, "refractive_index": 1.93, "principal_refractive_indices": [1.693, 1.854, 2.201], "birefringence": 0.508, "reflectance_below_the_gap": 0.1, "electronic_polarisability_Å3_per_formula_unit": 17.1, "electronic_permittivity_tensor": [[3.75, 0, -0.98], [0, 3.44, 0], [-0.98, 0, 3.95]], "born_charges_e": [{"site": "Cr", "mean": 3.69, "tensor": [[3.61, -0.01, -1.45], [0.3, 3.33, -0.14], [-1.23, 1.03, 4.14]]}, {"site": "Ti", "mean": 5.26, "tensor": [[5.77, 0, -2.58], [0, 4.38, 0], [-3.57, 0, 5.61]]}, {"site": "O1", "mean": -1.24, "tensor": [[-0.76, -0.36, 0.24], [-0.36, -0.74, 0.28], [0.04, 0.78, -2.22]]}, {"site": "O2", "mean": -2.58, "tensor": [[-3.93, -1.88, 1.98], [-1.36, -1.57, 0.82], [2.78, 1.39, -2.24]]}, {"site": "O3", "mean": -1.54, "tensor": [[-1.17, 1.1, 0.68], [0.52, -1.41, -0.66], [0.46, -1.11, -2.04]]}, {"site": "O4", "mean": -0.96, "tensor": [[-0.64, -0.56, -0.15], [-0.55, -1.8, -0.27], [-0.27, -0.55, -0.44]]}]}, "ground_state": {"method": "r²SCAN+rVV10", "program": "dft", "energy_above_hull_meV_per_atom": 92, "magnetic_order": "none"}, "run_times": {"this_property": ["HSE06 single point (22 atoms, 18 k-points): 26 s on 16 vCPUs (Intel Xeon).", "HSE06 DFPT permittivity and Born charges with their ground state (22 atoms, 18 k-points, further k-points of its own for the field's response): 2.0 min on 16 vCPUs (Intel Xeon).", "Together these used 39 vCPU-minutes."]}}